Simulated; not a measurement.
{"formula": "InAs", "space_group": "F-43m", "property": "the electronic and static permittivities, Born charges and optical vibrations at Γ", "method": {"name": "a repeat of the dielectric response, starting from the crystal as relaxed in r²SCAN+rVV10", "program": "VASP 6.6.1", "as_run": ["The electronic permittivity wasn't repeated. In r²SCAN+rVV10 the least direct gap is only 0.13 eV, which is under the limit that we set for relying on the response to a field. The ions' part of the permittivity wasn't repeated."], "the_first_calculation_in_general": "Perturbation theory gives the electronic permittivity and, except in most magnets, the Born charges. Where it can't take the ground state's functional, another stands in. Harmonic vibrations give the ions' part. Against measurements, r²SCAN's electronic permittivity was typically 5% off (HSE06's 2%), at worst 31% high or 66% low, and the top frequency 3%. Across 120 crystals, r²SCAN's static permittivity was typically 4% off below 20, and 21% above. Our DFT code gives the electrons' response and force constants. A repeat uses VASP. Our own scripts take slopes where runs give only forces or Berry phases, impose symmetry and sum rules, find the modes, and apply Gonze and Lee's formulas."}, "notes": ["VASP calculated the vibrations at Γ from displacements in r²SCAN+rVV10, for the crystal as our DFT code relaxed it."], "caution": "Some of these results are doubtful; see the notes after them.", "values": {"lowest_optical_vibration_at_Γ_in_cm⁻¹": 214, "highest_vibration_at_Γ_without_the_longitudinal_shift_in_cm⁻¹": 214}, "structure": {"cell": {"a": 6.083}, "sites": [["In", "4a", 0, 0, 0], ["As", "4c", 0.25, 0.25, 0.25]], "relaxed_in": "r²SCAN+rVV10", "starting_structure": "a measured one from the Crystallography Open Database"}, "notes_on_the_results": {"notes": ["The electronic permittivity wasn't repeated. In r²SCAN+rVV10 the least direct gap is only 0.13 eV, which is under the limit that we set for relying on the response to a field. The ions' part of the permittivity wasn't repeated.", "The Born charges weren't repeated either, so only the lowest and highest transverse frequencies count as repeated.", "Optical vibrations at Γ in cm⁻¹: 214 (×3). Its kinetic energy is 61% As and 39% In. In a polar crystal these are the transverse frequencies."]}, "run_times": {"this_calculation": ["VASP, r²SCAN+rVV10 forces in one displaced cell for Γ phonons, 2 runs (2 atoms, 9×9×9 k-mesh): 61 to 90 s each on 16 vCPUs."]}}